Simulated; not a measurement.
{"formula": "EuPo", "space_group": "Fm-3m", "property": "magnetic ordering temperature, exchange couplings and magnons", "method": {"name": "r²SCAN+U (U = 5.4 eV on Eu) linear response, with a classical Monte Carlo", "program": "The DFT code and UppASD 6.0.2"}, "notes": ["These values belong to the calculated collinear order, which may well not be the real one, and another order would have others.", "The spins are turned slightly, with all the electrons free to relax, and the energy is mapped on E = −Σ J e·e over pairs of unit vectors, so a positive J favours parallel spins.", "The model leaves out anisotropy, which can hold a collinear order against a small gain.", "The Curie–Weiss temperature is much rougher than an ordering temperature, and can have the wrong sign where couplings compete.", "A coupling's neighbours are the number of such pairs that an atom of its first site has, on average.", "The values leave out spin–orbit coupling.", "The remaining notes are on the crystal's structure and ground state.", "Nearly all the compounds of Po from which the hull is built are copies of like elements' compounds, so a missing competing phase is likelier than usual.", "r²SCAN puts Eu's filled 4f levels too high, which narrows the gap of a compound of divalent Eu or closes it, and its volume can be 5% too small."], "caution": "Some of these results are doubtful; see the notes after them.", "values": {"curie_temperature_K": null, "mean_field_temperature_K": null, "curie_weiss_temperature_K": -27, "model_keeps_the_order": false, "magnon_bandwidth_meV": null, "mean_spins_with_what_they_induce_μB": {"Eu": 7.0}, "chief_couplings": [{"pair": "Eu–Eu", "distance_Å": 4.72, "neighbours": 12, "J_meV": 0.18}, {"pair": "Eu–Eu", "distance_Å": 6.67, "neighbours": 6, "J_meV": -1.47}, {"pair": "Eu–Eu", "distance_Å": 9.43, "neighbours": 12, "J_meV": -0.01}]}, "structure": {"cell": {"a": 6.67}, "sites": [["Eu", "4a", 0, 0, 0], ["Po", "4b", 0.5, 0.5, 0.5]], "relaxed_in": "r²SCAN+rVV10", "starting_structure": "a measured one from the Crystallography Open Database"}, "ground_state": {"method": "r²SCAN+rVV10", "program": "dft", "energy_above_hull_meV_per_atom": 0, "magnetic_order": "ferromagnetic"}, "notes_on_the_results": {"notes": ["Europium's couplings are weak, so they can be sensitive to the PAW data, to the U, and to the orbitals on which that acts, which here are orthogonalised pseudo-atomic ones.", "In this calculation it is an insulator.", "All of one atom's couplings add up to: Eu −6.96 meV. The model fades them out between 7 and 14 Å, and each sum is of the faded ones, though the chief couplings are given whole.", "Cooled in UppASD, the model ends in a spiral or canted state, 7.8 meV per spin below this order. In that state the Eu–Eu pairs at 4.72 Å that are parallel in this order have a mean cosine of 0.00, and the Eu–Eu pairs at 6.67 Å that are parallel in this order have a mean cosine of −1.00.", "In a classical Monte Carlo (UppASD) the cooled state orders at 24 K, against 34 K in mean field. Since that state isn't the collinear order that was calculated, neither of its temperatures is given as a value. Couplings from small turns may not hold so far from the calculated order, so they suggest only that turning some spins would lower it.", "The response is on a k-mesh of 343 points, with a smearing of 0.05 eV.", "The remaining notes are on the crystal's structure and ground state.", "r²SCAN+rVV10 can choose the wrong magnetic order in a metal."]}, "run_times": {"this_property": ["r²SCAN+U single point (2 atoms, 6×6×6 k-mesh, spin-polarised, light settings): 4 s on 4 vCPUs (AMD EPYC).", "r²SCAN+U single point with exchange couplings (2 atoms, 7×7×7 k-mesh, spin-polarised): 3.9 min on 4 vCPUs (Intel Xeon).", "UppASD, classical Heisenberg Monte Carlo temperature scan with the model's ground state (1 spin and 70 couplings per cell, supercells of some thousands of spins): 2.0 min on 2 vCPUs (AMD EPYC).", "Together these used 20 vCPU-minutes."]}}